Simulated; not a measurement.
{"formula": "Tb3GaO6", "space_group": "Cmc2_1", "property": "electronic permittivity and Born charges", "method": {"name": "HSE06 perturbation theory, with the ions held, on the structure from r²SCAN", "program": "our DFT code", "known_error": "In our tests of HSE06 on 19 crystals without moments, the electronic permittivity was typically 2% from the measured one, and at worst 35% too low, but no tested crystal had 4f in the core."}, "notes": ["The indices and the reflectance, at normal incidence, hold well below the gap and above the vibrations, and the polarisability is by Clausius and Mossotti's relation. A single permittivity is a mean over directions, and the single index and the reflectance follow from the mean electronic permittivity. The principal indices are listed lowest first, and the birefringence is their spread.", "Tensors have x along a and y in the plane of a and b, and a Born tensor is that of the atom at its site's listed position, with a row for each direction of the field. An element's sites are numbered in the structure's order.", "The structure's stability wasn't tested in HSE06.", "The remaining notes are on the crystal's structure and ground state.", "Tb is calculated as trivalent, with its 4f electrons held in the core, so their moment and levels are left out. Its PAW file is pslibrary's, regenerated with an added f projector that was set by agreement with VASP.", "Tb's filled 4f level can really lie above the anions' bands, and narrow the gap greatly.", "The gap in r²SCAN is usually too narrow, unless a real 4f level lies inside it."], "caution": "Some of these results are doubtful; see the notes after them.", "values": {"electronic_permittivity": 3.71, "refractive_index": 1.93, "principal_refractive_indices": [1.914, 1.918, 1.948], "birefringence": 0.034, "reflectance_below_the_gap": 0.1, "electronic_polarisability_Å3_per_formula_unit": 15.2, "electronic_permittivity_tensor": [[3.68, 0, 0], [0, 3.66, 0], [0, 0, 3.79]], "born_charges_e": [{"site": "Tb1", "mean": 3.71, "tensor": [[3.64, 0, 0], [0, 3.67, -0.16], [0, -0.11, 3.83]]}, {"site": "Tb2", "mean": 3.79, "tensor": [[3.87, 0.31, 0.2], [0.22, 3.76, -0.02], [0.11, -0.06, 3.73]]}, {"site": "Ga", "mean": 2.68, "tensor": [[2.45, 0, 0], [0, 2.6, -0.11], [0, -0.01, 2.98]]}, {"site": "O1", "mean": -2.3, "tensor": [[-2.03, 0, 0], [0, -2.19, 0], [0, -0.04, -2.67]]}, {"site": "O2", "mean": -2.22, "tensor": [[-2.21, 0, 0], [0, -2.42, 0.16], [0, 0.21, -2.02]]}, {"site": "O3", "mean": -2.26, "tensor": [[-2.23, 0.26, 0.07], [0.32, -2.43, -0.23], [0.18, -0.24, -2.13]]}, {"site": "O4", "mean": -2.46, "tensor": [[-2.57, -0.07, -0.22], [-0.04, -2.16, -0.14], [-0.13, -0.11, -2.66]]}]}, "structure": {"cell": {"a": 8.885, "b": 11.135, "c": 5.429}, "sites": [["Tb", "4a", 0, 0.1026, 0], ["Tb", "8b", 0.1929, 0.3946, 0.0473], ["Ga", "4a", 0, 0.3071, 0.5786], ["O", "4a", 0, 0.2841, 0.2439], ["O", "4a", 0, 0.4606, 0.7187], ["O", "8b", 0.1573, 0.237, 0.7549], ["O", "8b", 0.1601, 0.0158, 0.2747]], "relaxed_in": "r²SCAN", "starting_structure": "a measured one from the Crystallography Open Database"}, "ground_state": {"method": "r²SCAN", "program": "our DFT code", "energy_above_hull_meV_per_atom": 0, "magnetic_order_without_4f_moments": "none"}, "notes_on_the_results": {"notes": ["The field's k-mesh was a little too coarse. So HSE06's response is corrected by two thirds of the change that r²SCAN shows from that mesh to a converged one, since HSE06's electronic permittivity changed by about that share in our tests. Uncorrected, the mean electronic permittivity is 3.66."]}, "run_times": {"this_property": ["Our DFT code, HSE06 single point (20 atoms, 8 k-points): 42 s on 16 vCPUs (AMD EPYC).", "Our DFT code, HSE06 DFPT permittivity and Born charges with their ground state (20 atoms, 8 k-points): 6.3 min on 16 vCPUs (AMD EPYC).", "Our DFT code, r²SCAN DFPT permittivity and Born charges with their ground state (20 atoms, 8 k-points): 1.8 min on 4 vCPUs (AMD EPYC).", "Our DFT code, r²SCAN DFPT permittivity and Born charges with their ground state (20 atoms, 48 k-points, 96-point k-mesh for the field's response in a reduced basis): 2.5 min on 16 vCPUs (AMD EPYC).", "Together these used 2.7 vCPU-hours."]}}